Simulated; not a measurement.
{"series": "Adatoms on Nb(110)", "what_changes": "the adatom", "about": "These values are gathered from the members' own records, and the series may have further members that aren't given here. A pair of members is compared in the methods that have both. The methods disagree on it if two put it in opposite orders, each by more than any stated margin, and it's otherwise too close to tell if one is within that margin. Signs are counted likewise. A percentage is null where the mean size is within the margin. Agreement between methods doesn't show that they're right.", "quantities": [{"quantity": "barrier for hopping, in the easiest direction, in eV", "methods_and_checks": ["Plane-wave PAW in the DFT code. Sites and paths were searched on a learned potential that was corrected to each member's first method, and were converged in every semilocal one, while any hybrid's values are single points. A barrier for hopping is the highest saddle on the lowest route that was found from the adatom's lowest site to a copy of it, less that site's energy. On flat faces, mostly of metals, r²SCAN+rVV10's barriers have a median error of 26% against 87 measurements, which misses our mark of 20%."], "members": [{"member": "H", "r²SCAN+rVV10": 0.299, "PBEsol": 0.291, "RPBE": 0.252}, {"member": "N", "r²SCAN+rVV10": 1.281, "PBEsol": 1.292, "RPBE": 1.04}, {"member": "O", "r²SCAN+rVV10": 0.584, "PBEsol": 0.581, "RPBE": 0.469}, {"member": "F", "r²SCAN+rVV10": 0.233, "PBEsol": 0.214, "RPBE": 0.124}, {"member": "Mg", "r²SCAN+rVV10": 0.07, "PBEsol": 0.094, "RPBE": 0.08}, {"member": "Al", "r²SCAN+rVV10": 0.288, "PBEsol": 0.3, "RPBE": 0.274}, {"member": "Si", "r²SCAN+rVV10": 0.525, "PBEsol": 0.543, "RPBE": 0.5}, {"member": "P", "r²SCAN+rVV10": 0.601, "PBEsol": 0.65, "RPBE": 0.583}, {"member": "S", "r²SCAN+rVV10": 0.622, "PBEsol": 0.659, "RPBE": 0.567}, {"member": "Ti", "note": "Its own record lists a doubt.", "r²SCAN+rVV10": 0.125, "PBEsol": 0.193, "RPBE": 0.17}, {"member": "V", "note": "Its own record lists a doubt.", "r²SCAN+rVV10": 0.195, "PBEsol": 0.277, "RPBE": 0.236}, {"member": "Cr", "r²SCAN+rVV10": 0.2, "PBEsol": 0.268, "RPBE": 0.219}, {"member": "Mn", "r²SCAN+rVV10": 0.217, "PBEsol": 0.277}, {"member": "Fe", "note": "Its own record lists a doubt.", "r²SCAN+rVV10": 0.286, "PBEsol": 0.379, "RPBE": 0.309}, {"member": "Co", "note": "Its own record lists a doubt.", "r²SCAN+rVV10": 0.323, "PBEsol": 0.445, "RPBE": 0.386}, {"member": "Ni", "r²SCAN+rVV10": 0.396, "PBEsol": 0.413, "RPBE": 0.38}, {"member": "Cu", "r²SCAN+rVV10": 0.256, "PBEsol": 0.276, "RPBE": 0.234}, {"member": "Zn", "r²SCAN+rVV10": 0.141, "PBEsol": 0.156, "RPBE": 0.105}, {"member": "Ga", "r²SCAN+rVV10": 0.29, "PBEsol": 0.286, "RPBE": 0.22}, {"member": "Y", "r²SCAN+rVV10": 0.057, "PBEsol": 0.075, "RPBE": 0.072}, {"member": "Zr", "r²SCAN+rVV10": 0.155, "PBEsol": 0.17, "RPBE": 0.166}, {"member": "Nb", "note": "Its own record lists a doubt.", "r²SCAN+rVV10": 0.296, "PBEsol": 0.296, "RPBE": 0.268}, {"member": "Mo", "r²SCAN+rVV10": 0.43, "PBEsol": 0.441, "RPBE": 0.4}, {"member": "Ru", "r²SCAN+rVV10": 0.491, "PBEsol": 0.514, "RPBE": 0.476}, {"member": "Rh", "r²SCAN+rVV10": 0.49, "PBEsol": 0.511, "RPBE": 0.473}, {"member": "Pd", "r²SCAN+rVV10": 0.443, "PBEsol": 0.459, "RPBE": 0.412}, {"member": "Ag", "r²SCAN+rVV10": 0.24, "PBEsol": 0.25, "RPBE": 0.2}, {"member": "In", "r²SCAN+rVV10": 0.127, "PBEsol": 0.142, "RPBE": 0.078}, {"member": "Sn", "r²SCAN+rVV10": 0.261, "PBEsol": 0.277, "RPBE": 0.231}, {"member": "Sb", "r²SCAN+rVV10": 0.376, "PBEsol": 0.408, "RPBE": 0.36}, {"member": "Hf", "r²SCAN+rVV10": 0.263, "PBEsol": 0.263, "RPBE": 0.253}, {"member": "Ta", "r²SCAN+rVV10": 0.414, "PBEsol": 0.409, "RPBE": 0.378}, {"member": "W", "r²SCAN+rVV10": 0.559, "PBEsol": 0.565, "RPBE": 0.523}, {"member": "Re", "r²SCAN+rVV10": 0.618, "PBEsol": 0.638, "RPBE": 0.59}, {"member": "Os", "r²SCAN+rVV10": 0.613, "PBEsol": 0.64, "RPBE": 0.595}, {"member": "Ir", "r²SCAN+rVV10": 0.601, "PBEsol": 0.625, "RPBE": 0.582}, {"member": "Pt", "r²SCAN+rVV10": 0.558, "PBEsol": 0.575, "RPBE": 0.523}, {"member": "Au", "r²SCAN+rVV10": 0.354, "PBEsol": 0.355, "RPBE": 0.29}, {"member": "Pb", "r²SCAN+rVV10": 0.171, "PBEsol": 0.192, "RPBE": 0.148}, {"member": "Bi", "r²SCAN+rVV10": 0.299, "PBEsol": 0.328, "RPBE": 0.285}], "agreement": {"margin": 0.02, "all methods": {"on_each_member's_sign": {"agree": 40, "disagree": 0}, "on_each_pair's_order": {"agree": 676, "disagree": 19, "too_close_to_tell": 85}}, "PBEsol against r²SCAN+rVV10": {"on_each_member's_sign": {"agree": 40, "disagree": 0}, "on_each_pair's_order": {"agree": 693, "disagree": 10, "too_close_to_tell": 77}, "mean_difference": 0.0245, "mean_absolute_difference_as_percent_of_the_mean_size": 7.2, "mean_absolute_difference_in_changes_between_members_as_percent_of_their_mean_size": 12.6}, "RPBE against r²SCAN+rVV10": {"on_each_member's_sign": {"agree": 39, "disagree": 0}, "on_each_pair's_order": {"agree": 654, "disagree": 13, "too_close_to_tell": 74}, "mean_difference": -0.0277, "mean_absolute_difference_as_percent_of_the_mean_size": 10.6, "mean_absolute_difference_in_changes_between_members_as_percent_of_their_mean_size": 20.3}}}, {"quantity": "adsorption energy, in eV", "methods_and_checks": ["Plane-wave PAW in the DFT code. Sites and paths were searched on a learned potential that was corrected to each member's first method, and were converged in every semilocal one, while any hybrid's values are single points. An adsorption energy is from the clean slab and the free atom, and is negative where the atom binds. Against 26 measured adsorption energies of metal atoms, nearly all on metals, r²SCAN+rVV10's median error is 26% (0.53 eV; always guessing the measured median gives 15%), and it binds too strongly in 21. That misses our mark of 10%."], "members": [{"member": "H", "r²SCAN+rVV10": -3.378, "PBEsol": -3.336, "RPBE": -3.086}, {"member": "B", "note": "Its own record lists a doubt, and the adatom is only metastable on the surface. A rearranged structure has an adsorption energy of -6.43 eV in r²SCAN+rVV10.", "r²SCAN+rVV10": -6.201, "PBEsol": -6.4, "RPBE": -5.728}, {"member": "C", "note": "Its own record lists a doubt, and the adatom is only metastable on the surface.", "r²SCAN+rVV10": -8.513, "PBEsol": -8.923, "RPBE": -8.033}, {"member": "N", "r²SCAN+rVV10": -7.718, "PBEsol": -8.16, "RPBE": -7.257}, {"member": "O", "r²SCAN+rVV10": -7.979, "PBEsol": -8.248, "RPBE": -7.375}, {"member": "F", "r²SCAN+rVV10": -5.905, "PBEsol": -5.984, "RPBE": -5.327}, {"member": "Mg", "r²SCAN+rVV10": -2.034, "PBEsol": -1.913, "RPBE": -1.453}, {"member": "Al", "r²SCAN+rVV10": -3.697, "PBEsol": -3.69, "RPBE": -3.073}, {"member": "Si", "r²SCAN+rVV10": -5.324, "PBEsol": -5.39, "RPBE": -4.68}, {"member": "P", "r²SCAN+rVV10": -5.797, "PBEsol": -5.958, "RPBE": -5.197}, {"member": "S", "r²SCAN+rVV10": -6.798, "PBEsol": -6.867, "RPBE": -6.04}, {"member": "Ti", "note": "Its own record lists a doubt.", "r²SCAN+rVV10": -4.19, "PBEsol": -5.011, "RPBE": -4.086}, {"member": "V", "note": "Its own record lists a doubt.", "r²SCAN+rVV10": -3.956, "PBEsol": -4.562, "RPBE": -3.751}, {"member": "Cr", "r²SCAN+rVV10": -2.867, "PBEsol": -3.146, "RPBE": -2.516}, {"member": "Mn", "r²SCAN+rVV10": -3.058, "PBEsol": -3.424, "RPBE": -2.649}, {"member": "Fe", "note": "Its own record lists a doubt.", "r²SCAN+rVV10": -3.863, "PBEsol": -4.589, "RPBE": -3.506}, {"member": "Co", "note": "Its own record lists a doubt.", "r²SCAN+rVV10": -4.1, "PBEsol": -5.096, "RPBE": -3.893}, {"member": "Ni", "r²SCAN+rVV10": -4.487, "PBEsol": -5.166, "RPBE": -4.142}, {"member": "Cu", "r²SCAN+rVV10": -3.748, "PBEsol": -3.708, "RPBE": -2.979}, {"member": "Zn", "r²SCAN+rVV10": -1.725, "PBEsol": -1.613, "RPBE": -0.987}, {"member": "Ga", "r²SCAN+rVV10": -3.397, "PBEsol": -3.389, "RPBE": -2.646}, {"member": "Y", "r²SCAN+rVV10": -4.627, "PBEsol": -4.825, "RPBE": -3.968}, {"member": "Zr", "r²SCAN+rVV10": -5.265, "PBEsol": -6.021, "RPBE": -4.976}, {"member": "Nb", "note": "Its own record lists a doubt.", "r²SCAN+rVV10": -5.354, "PBEsol": -6.141, "RPBE": -5.054}, {"member": "Mo", "r²SCAN+rVV10": -4.362, "PBEsol": -5.394, "RPBE": -4.254}, {"member": "Ru", "r²SCAN+rVV10": -6.257, "PBEsol": -7.144, "RPBE": -5.822}, {"member": "Rh", "r²SCAN+rVV10": -6.162, "PBEsol": -6.878, "RPBE": -5.631}, {"member": "Pd", "r²SCAN+rVV10": -5.022, "PBEsol": -4.985, "RPBE": -3.993}, {"member": "Ag", "r²SCAN+rVV10": -3.166, "PBEsol": -3.112, "RPBE": -2.361}, {"member": "In", "r²SCAN+rVV10": -3.014, "PBEsol": -3.014, "RPBE": -2.313}, {"member": "Sn", "r²SCAN+rVV10": -4.212, "PBEsol": -4.279, "RPBE": -3.489}, {"member": "Sb", "r²SCAN+rVV10": -4.577, "PBEsol": -4.696, "RPBE": -3.87}, {"member": "Hf", "r²SCAN+rVV10": -5.622, "PBEsol": -6.028, "RPBE": -4.959}, {"member": "Ta", "r²SCAN+rVV10": -6.357, "PBEsol": -6.971, "RPBE": -5.742}, {"member": "W", "r²SCAN+rVV10": -5.928, "PBEsol": -6.736, "RPBE": -5.572}, {"member": "Re", "r²SCAN+rVV10": -6.308, "PBEsol": -6.995, "RPBE": -5.685}, {"member": "Os", "r²SCAN+rVV10": -7.543, "PBEsol": -8.261, "RPBE": -6.904}, {"member": "Ir", "r²SCAN+rVV10": -7.736, "PBEsol": -8.333, "RPBE": -7.002}, {"member": "Pt", "r²SCAN+rVV10": -7.061, "PBEsol": -7.207, "RPBE": -6.083}, {"member": "Au", "r²SCAN+rVV10": -4.452, "PBEsol": -4.323, "RPBE": -3.435}, {"member": "Pb", "r²SCAN+rVV10": -3.825, "PBEsol": -3.956, "RPBE": -3.193}, {"member": "Bi", "r²SCAN+rVV10": -4.092, "PBEsol": -4.303, "RPBE": -3.483}], "agreement": {"margin": 0.02, "all methods": {"on_each_member's_sign": {"agree": 42, "disagree": 0}, "on_each_pair's_order": {"agree": 797, "disagree": 57, "too_close_to_tell": 7}}, "PBEsol against r²SCAN+rVV10": {"on_each_member's_sign": {"agree": 42, "disagree": 0}, "on_each_pair's_order": {"agree": 802, "disagree": 50, "too_close_to_tell": 9}, "mean_difference": -0.345, "mean_absolute_difference_as_percent_of_the_mean_size": 7.4, "mean_absolute_difference_in_changes_between_members_as_percent_of_their_mean_size": 21.1}, "RPBE against r²SCAN+rVV10": {"on_each_member's_sign": {"agree": 42, "disagree": 0}, "on_each_pair's_order": {"agree": 819, "disagree": 33, "too_close_to_tell": 9}, "mean_difference": 0.559, "mean_absolute_difference_as_percent_of_the_mean_size": 11.2, "mean_absolute_difference_in_changes_between_members_as_percent_of_their_mean_size": 13.4}}}]}